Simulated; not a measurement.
{"material": "Im-3m Cr(100) on I-42m Ag₂BaGeS₄(001)", "family": "metals on semiconductors and insulators", "design": {"substrate": "Ag2BaGeS4", "film": "Cr", "fit": 1}, "method": "One abrupt interface between two stoichiometric slabs in vacuum, at 0 K, with the film strained to the substrate. Indices are on the axes of each space group's standard setting. Each crystal was relaxed beforehand in r²SCAN+rVV10 in VASP. The learned potential PET-MAD ranked its faces and endings, and with D3 chose the arrangement, and but for magnetic metals and some other magnets set the film's thinning and inner displacements and each slab's far face, which DFT holds as they are. r²SCAN+rVV10 in our DFT code (PAW, 480 eV, dipole correction) relaxed up to 6 Å on each side of the interface, and the same atoms of each slab alone, for up to three pairs of endings. The values are those of the pair with the highest work of separation less the cost of its two cuts, which is the potential's less what the bare slabs gain in DFT. Band edges are those of the unstrained bulk crystals in HSE06, plus any spin–orbit shift from r²SCAN in VASP, lined up by the atoms' potentials in each slab's middle, and followed to the interface along any field there.", "check_against_measurements": {"summary": "The barriers were compared with published measurements on 249 pairs, whatever face was measured and with a pair's two barriers related by its measured gap, and were 0.45 eV off for electrons and 0.53 for holes (root mean square), with the largest misses on wide gaps. Their differences between two substrates under one metal beat predicting none, though for electrons only narrowly without the gaps of over 5 eV, but those between two metals on one substrate didn't: they were 0.44 eV off against 0.38, though 70% of those measured at 0.2 eV or more had the right sign. The works were compared with those of 62 pairs, mostly from liquid drops on ceramics or glass and then raised by 28% (the median by which the solid metals' calculated surface energies exceed their liquids' measured surface tensions), and were 0.76 J/m² too high on average, most of all on nitrides, SiC and diamond, and their differences were worse than predicting none (1.04 against 0.54 J/m²). The dipole is unchecked. Where two metals' barriers were calculated to differ by 0.65 eV or more, the measured difference was typically a third of that, so a ranking of metals is the calculation's, and may not hold in real contacts. The 25 electron barriers that were calculated at 0.6 eV or less, with 1.5 eV or more for holes, were 0.5 eV too low on average. About a fifth of the library was added after this comparison: most of its magnets, ordered alloys and semimetals, every crystal of over 24 atoms, and those with Pr, Nd or a noble gas. Eleven electron barriers with those metals, seven of them Cr's, were then 0.77 eV off, or 0.43 without Cr on BN, which was 2.2 eV too low. Three more were stopped unfinished.", "properties": {"electron barrier": {"bar": "missed, with an error in a change of substrate of 0.63 eV, against a bar of 0.40 and 1.31 for predicting no change", "least_change_taken_as_resolved": "0.65 eV"}, "hole barrier": {"bar": "missed, with an error in a change of substrate of 0.80 eV, against a bar of 0.40 and 1.71 for predicting no change", "least_change_taken_as_resolved": "0.8 eV"}}, "failed": {"a barrier's change between two metals on one substrate": "an error of 0.44 eV, against a bar of 0.40 and 0.38 for predicting no change", "work of separation": "an error in a change of 1.04 J/m², against a bar of 0.45 and 0.54 for predicting no change"}}, "known_limit": "Against measurements of liquid metals on crystals with a gap, this method's works of separation did worse than predicting no change. They are those of ideal, clean faces, and can be many times the measured ones, above all on diamond, SiC and nitrides. Our DFT code often warns that a k-mesh, which is shifted off Γ, lacks the crystal's symmetry. For 107 bulk crystals with that warning, the HSE06 gaps were within 0.1 eV of VASP's. Its effect on the slabs is untested.", "warnings": ["r²SCAN makes chromium's moments several times too large, and its real order is a spin-density wave, so these values needn't be real chromium's.", "Chromium's calculated lattice constant is 2.3% over the measured one, so the strains aren't real chromium's.", "Nothing tests how far the two crystals would react in time, or whether this interface could be grown. Other faces, endings or oxygen contents can give very different values."], "caution": "Some of these results are doubtful; see the notes after them.", "substrate": {"formula": "Ag2BaGeS4", "space_group": "I-42m", "lattice_lengths_A": [6.813, 6.813, 8.001], "face": "(001)", "cells_in_the_ending": 1, "outer_planes_before_relaxing": "Ag, S₂ at 0.7 Å, BaGe at 2.0 Å (the cut goes through a plane of Ag₂, and leaves it partly filled, with Ag)", "on_the_relaxed_bare_face": "each element's outermost atom lies at a depth of 0.0 Å for S, 0.1 Å for Ag, 1.2 Å for Ge and 1.4 Å for Ba", "hse06_gap_eV": 1.63, "r2scan_rvv10_gap_without_spin_orbit_coupling_eV": 0.98, "spin_orbit_coupling_included": true, "bare_ionisation_energy_eV": 5.38, "bare_electron_affinity_eV": 3.75}, "film": {"formula": "Cr", "space_group": "Im-3m", "lattice_lengths_A": [2.951, 2.951, 2.951], "face": "(100)", "cells_in_the_ending": 1, "outer_planes_before_relaxing": "Cr, Cr at 1.5 Å, Cr at 3.0 Å", "space_group_note": "The group is that without the spins. The cell was relaxed in a magnetic order of lower symmetry.", "note": "The lattice lengths are the unstrained crystal's, and the bare levels the strained film's.", "bare_work_function_eV": 3.8}, "fit": "5 cells of Cr(100) on 1 of Ag₂BaGeS₄(001), with [02-1] along [010], in 46.4 Å² and 88 atoms; the film is strained by +3.2% and +3.2% in the plane and −3.6% along its normal", "values": {"electron_barrier_eV": 1.47, "hole_barrier_eV": 0.16, "work_of_separation_J_per_m2": 1.98, "shortest_distance_across_A": 2.33, "interface_dipole_eV": -1.42}, "standard_errors": {"electron_barrier_eV": 0.2, "hole_barrier_eV": 0.2, "interface_dipole_eV": 0.2}, "definitions": {"electron_barrier_eV": "The substrate's conduction edge less the Fermi level.", "hole_barrier_eV": "The Fermi level less the substrate's valence edge.", "work_of_separation_J_per_m2": "The energy to part the interface into two relaxed slabs, with the film still strained.", "shortest_distance_across_A": "The shortest distance between an atom of the substrate and one of the film.", "interface_dipole_eV": "How far joining raises the film's levels against the substrate's, from where a common vacuum level puts them.", "standard_errors": "Rough allowances for tied endings, a field in a slab, charge in r²SCAN's bands or a semimetal's gap on the k-mesh. They aren't statistical, and leave out the method's own error."}, "search": ["the learned potential PET-MAD, with D3's dispersion, relaxed 32 placings, and has a work of separation of 3.65 J/m² for this one", "Ag₂BaGeS₄ ends, before relaxing and in one cell of its face, in Ag, S₂ at 0.7 Å, BaGe at 2.0 Å (the cut goes through a plane of Ag₂, and leaves it partly filled, with Ag)", "Cr ends, before relaxing and in one cell of its face, in Cr, Cr at 1.5 Å, Cr at 3.0 Å", "the potential has no spin, and was given V in place of Cr", "in the search, magnetic Cr kept its bulk's structure throughout"], "other_endings": [], "bonding": "shortest distance across 2.33 Å (Cr–S, the film's atom first); contacts within 1.17 times their covalent radii and 0.7 Å of both atoms' shortest: Cr–S 21.5 per nm² at 2.33–2.55 Å, Cr–Ge 10.8 per nm² at 2.58–3.02 Å, Cr–Ag 6.5 per nm² at 2.77–2.97 Å", "magnetism": ["bulk Cr is antiferromagnetic, with 2.7 µB on Cr, which came lowest from 3 collinear starts in VASP's r²SCAN before it was relaxed, by 293 meV for each magnetic atom; longer and non-collinear orders weren't tried, and the real crystal's may differ", "in our DFT code's spheres, which differ from VASP's, its magnetic atoms nearest the interface have 2.7 to 2.9 µB on Cr, against 3.4 µB on Cr at the bare face; inside the slab they have 2.7 µB on Cr", "Cr's cells are counted as magnetic ones, and its slab's moments needn't cancel", "with spins started as in the bulk, the joined cell has −2.0 µB, and its parts 0.0"], "moments_of_the_structures_atoms_bohr_magnetons": [0.0, 0.0, 0.0, -0.0, 0.0, 0.0, 0.0, 0.0, 0.0, 0.0, 0.0, -0.0, -0.0, 0.0, 0.0, 0.0, 0.0, 0.0, 0.0, -0.0, -0.0, -0.0, -0.0, -0.0, -0.0, -0.0, -0.0, -0.0, 0.0, -0.0, -0.0, -0.0, -0.0, -0.0, -0.0, -0.0, 0.0, -0.0, 0.0, 0.0, 0.0, -0.05, 0.02, 0.01, -0.16, -0.06, -0.05, 0.04, -3.37, 2.75, -2.56, 2.69, -2.67, 2.71, -2.45, 2.74, -3.36, 2.75, -2.56, 2.69, -2.67, 2.7, -2.44, 2.77, -3.38, 2.75, -2.6, 2.69, -2.76, 2.71, -2.79, 2.93, -3.37, 2.75, -2.57, 2.69, -2.7, 2.7, -2.68, 2.78, -3.37, 2.75, -2.58, 2.69, -2.72, 2.7, -2.75, 2.85], "structure": {"cell_A": [[6.813, 0.0, 0.0], [0.0, 6.813, 0.0], [0.0, 0.0, 48.0]], "symbols": "Ag S S Ba Ge S S Ag Ag S S Ba Ge S S Ag Ag S S Ba Ge S S Ag Ag S S Ba Ge S S Ag Ag S S Ba Ge S S Ag Ag S S Ba Ge S S Ag Cr Cr Cr Cr Cr Cr Cr Cr Cr Cr Cr Cr Cr Cr Cr Cr Cr Cr Cr Cr Cr Cr Cr Cr Cr Cr Cr Cr Cr Cr Cr Cr Cr Cr Cr Cr Cr Cr Cr Cr", "substrate_atoms": 48, "positions_from_the_learned_potential_A": [[6.8, 3.42, 7.12], [5.54, 5.43, 7.02], [1.26, 1.41, 7.03], [3.41, 3.41, 8.46], [6.81, 0.01, 8.2], [5.5, 1.25, 9.53], [1.31, 5.57, 9.51], [3.4, 0.0, 10.33], [6.81, 3.41, 10.22], [2.09, 2.12, 11.1], [4.72, 4.7, 11.1], [0.0, 0.0, 12.33], [3.41, 3.41, 12.33], [2.11, 4.7, 13.58], [4.7, 2.11, 13.58], [0.0, 3.41, 14.33], [3.41, 0.0, 14.33], [5.52, 5.52, 15.08], [1.29, 1.29, 15.08], [3.41, 3.41, 16.33], [0.0, 0.0, 16.33], [5.52, 1.29, 17.58], [1.29, 5.52, 17.58], [3.41, 0.0, 18.33], [0.0, 3.41, 18.33], [2.11, 2.11, 19.08], [4.7, 4.7, 19.08], [0.0, 0.0, 20.33], [3.41, 3.41, 20.33], [2.11, 4.7, 21.59], [4.7, 2.11, 21.59], [0.0, 3.41, 22.33], [3.41, 0.0, 22.33], [5.52, 5.52, 23.08], [1.29, 1.29, 23.08], [3.41, 3.41, 24.33], [0.0, 0.0, 24.33], [5.53, 1.33, 25.57], [1.35, 5.45, 25.43], [3.43, 0.08, 26.79], [6.79, 3.42, 26.36], [2.05, 2.08, 27.35], [4.61, 4.73, 27.07], [0.13, 6.55, 27.94], [2.09, 2.33, 29.65], [6.2, 3.78, 30.02], [4.84, 0.92, 30.02], [3.36, 4.94, 29.2], [4.82, 0.97, 40.98], [5.5, 5.74, 39.56], [4.82, 0.97, 38.13], [5.5, 5.74, 36.71], [4.82, 0.97, 35.29], [5.5, 5.74, 33.87], [4.82, 0.97, 32.44], [5.5, 5.74, 31.02], [6.18, 3.7, 40.98], [0.05, 1.65, 39.56], [6.18, 3.7, 38.13], [0.05, 1.65, 36.71], [6.18, 3.7, 35.29], [0.05, 1.65, 33.87], [6.18, 3.7, 32.44], [0.05, 1.65, 31.02], [2.09, 2.33, 40.98], [2.77, 0.29, 39.56], [2.09, 2.33, 38.13], [2.77, 0.29, 36.71], [2.09, 2.33, 35.29], [2.77, 0.29, 33.87], [2.09, 2.33, 32.44], [2.77, 0.29, 31.02], [3.45, 5.06, 40.98], [4.14, 3.01, 39.56], [3.45, 5.06, 38.13], [4.14, 3.01, 36.71], [3.45, 5.06, 35.29], [4.14, 3.01, 33.87], [3.45, 5.06, 32.44], [4.14, 3.01, 31.02], [0.73, 6.42, 40.98], [1.41, 4.38, 39.56], [0.73, 6.42, 38.13], [1.41, 4.38, 36.71], [0.73, 6.42, 35.29], [1.41, 4.38, 33.87], [0.73, 6.42, 32.44], [1.41, 4.38, 31.02]], "relaxed_positions_A": [[6.8, 3.42, 7.12], [5.54, 5.43, 7.02], [1.26, 1.41, 7.03], [3.41, 3.41, 8.46], [6.81, 0.01, 8.2], [5.5, 1.25, 9.53], [1.31, 5.57, 9.51], [3.4, 0.0, 10.33], [6.81, 3.41, 10.22], [2.09, 2.12, 11.1], [4.72, 4.7, 11.1], [0.0, 0.0, 12.33], [3.41, 3.41, 12.33], [2.11, 4.7, 13.58], [4.7, 2.11, 13.58], [0.0, 3.41, 14.33], [3.41, 0.0, 14.33], [5.52, 5.52, 15.08], [1.29, 1.29, 15.08], [3.41, 3.41, 16.33], [0.0, 0.0, 16.33], [5.52, 1.29, 17.58], [1.29, 5.52, 17.58], [3.41, 0.0, 18.33], [0.0, 3.41, 18.33], [2.11, 2.11, 19.08], [4.7, 4.7, 19.08], [0.0, 0.0, 20.33], [3.41, 3.41, 20.33], [2.11, 4.7, 21.59], [4.7, 2.11, 21.59], [0.0, 3.41, 22.33], [3.41, 0.0, 22.33], [5.52, 5.52, 23.08], [1.29, 1.29, 23.08], [3.41, 3.41, 24.33], [0.0, 0.0, 24.33], [5.53, 1.31, 25.59], [1.35, 5.44, 25.42], [3.46, 0.06, 26.78], [6.79, 3.42, 26.18], [2.05, 2.05, 27.21], [4.62, 4.71, 26.98], [0.15, 6.51, 27.96], [2.09, 2.36, 29.48], [6.15, 3.86, 29.95], [4.89, 0.86, 29.94], [3.38, 4.9, 29.11], [4.82, 0.98, 41.17], [5.5, 5.75, 39.74], [4.82, 0.98, 38.32], [5.5, 5.75, 36.9], [4.82, 0.98, 35.41], [5.5, 5.75, 33.97], [4.82, 0.98, 32.48], [5.49, 5.76, 31.13], [6.18, 3.71, 41.17], [0.05, 1.66, 39.74], [6.18, 3.71, 38.32], [0.05, 1.66, 36.9], [6.18, 3.7, 35.41], [0.04, 1.67, 33.94], [6.18, 3.72, 32.49], [0.07, 1.76, 30.96], [2.09, 2.34, 41.17], [2.77, 0.3, 39.74], [2.09, 2.34, 38.32], [2.77, 0.3, 36.9], [2.09, 2.34, 35.42], [2.78, 0.3, 33.94], [2.1, 2.35, 32.5], [2.75, 0.34, 30.95], [3.45, 5.07, 41.17], [4.14, 3.02, 39.74], [3.45, 5.07, 38.32], [4.14, 3.02, 36.9], [3.45, 5.07, 35.41], [4.14, 3.03, 33.94], [3.44, 5.07, 32.45], [4.15, 2.92, 30.95], [0.73, 6.43, 41.17], [1.41, 4.39, 39.74], [0.73, 6.43, 38.32], [1.41, 4.39, 36.9], [0.73, 6.43, 35.42], [1.41, 4.39, 33.95], [0.74, 6.44, 32.47], [1.42, 4.36, 31.0]], "largest_force_eV_per_A": 0.052}, "notes_on_the_results": {"warnings": ["Ag₂BaGeS₄'s bare levels, and so the dipole, are those of its partly filled plane, and may be far from a real surface's. So may the line-up, where the crystals hardly bond.", "The Fermi level has reached r²SCAN's own valence band, whose carriers hold it back, so the barriers are less sure. The edges are read just behind the relaxed atoms.", "The joined cell has rearranged, moving an atom of S in Ag₂BaGeS₄ by 2.9 Å, and another search could end elsewhere.", "The crystals have begun to react or mix, and the values include that. These atoms have lost at least half of their shortest bonds to their own crystal, and are bonded to the other: 1 Ge of Ag₂BaGeS₄ (from S to Cr) and 2 S of Ag₂BaGeS₄ (from Ge to Cr)."]}, "run_times": ["structure search with the learned potential PET-MAD and D3 (88 atoms): 144 s on 16 vCPUs (Intel Xeon).", "r²SCAN+rVV10 potentials and edges of a bulk crystal in our DFT code (8 atoms): 5 s on 16 vCPUs (AMD EPYC).", "HSE06 band edges of a bulk crystal in our DFT code (8 atoms): 12 s on 16 vCPUs (AMD EPYC).", "r²SCAN+rVV10 relaxation of a slab in our DFT code, 3 runs (40 to 88 atoms): 53 to 1,478 s each on 16 vCPUs (AMD EPYC).", "r²SCAN+rVV10 single point of a slab in our DFT code (88 atoms): 209 s on 60 vCPUs (AMD EPYC).", "r²SCAN+rVV10 single point of a slab in our DFT code, 2 runs (40 to 48 atoms): 52 to 214 s each on 16 vCPUs (AMD EPYC, Intel Xeon)."]}